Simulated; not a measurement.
{"formula": "Ni3Rh8", "space_group": "C2/m", "property": "magnetic ground state among collinear orders", "method": {"name": "r²SCAN", "program": "our DFT code", "known_error": "On metals of V to Ni other than oxides and halides in our tests, it told rightly whether a magnet has a net moment or is an antiferromagnet in 82 of 96, made strong magnets' net moments 14% too large on average, and gave moments to 13 of 22 that have no magnetic order. Its competing phases and elements may have used any of our builds. Put on one zero, their energies agreed within 0.13 meV per atom in nine of ten, but about one magnetic run in fifty ended in another state."}, "notes": ["The moments are spins alone, and a site's is that within a sphere whose radius is about 0.4 of its atom's shortest bond.", "A label such as Ni1 counts that element's sites, in the structure's order.", "Plain r²SCAN's moments in the antiferromagnetic metals that we tested were about right where the measured ones are large, but 1 to 2 μB too high where those are about 2 μB or less. Plain r²SCAN also gives moments, small or large, to many metals that have no magnetic order."], "caution": "Some of these results are doubtful; see the notes after them.", "values": {"magnetic_order": "antiferromagnetic", "kind_of_order_is_decided_in_this_method": true, "net_moment_μB_per_formula_unit": 0.0, "site_moments_μB": {"Ni1": [0.96, -0.96], "Ni2": [0.94, -0.94], "Rh1": [0.28, -0.28], "Rh2": [0.5, -0.5], "Rh3": [0.78, -0.78], "Rh4": [0.05, -0.05]}, "list_of_orders": [{"order": "the ground state's order (spins opposed in none of the Ni1–Ni2 pairs at 2.61 Å, none at 3.71 Å, all of the Rh2–Rh2 pairs at 4.67 Å and all of the Ni2–Ni2 pairs at 6.01 Å)", "energy_meV_per_magnetic_atom": -3.5}, {"order": "parallel spins", "energy_meV_per_magnetic_atom": 0}, {"order": "spins opposed in all of the Ni1–Ni2 pairs at 2.61 Å, all at 3.71 Å and none of the Ni2–Ni2 pairs at 6.01 Å (0.7 μB on Ni and 0.2 μB on only half of the Rh)", "energy_meV_per_magnetic_atom": 21}]}, "structure": {"cell": {"a": 8.353, "b": 3.743, "c": 9.529, "beta": 105.45}, "sites": [["Ni", "2a", 0, 0, 0], ["Ni", "4i", 0.4531, 0, 0.1773], ["Rh", "4i", 0.0926, 0, 0.6417], ["Rh", "4i", 0.1784, 0, 0.2675], ["Rh", "4i", 0.2755, 0, 0.913], ["Rh", "4i", 0.3653, 0, 0.547]], "relaxed_in": "r²SCAN", "starting_structure": "a calculated one from the Alexandria database"}, "ground_state": {"method": "r²SCAN", "program": "our DFT code", "energy_above_hull_meV_per_atom": 40}, "repeats": [{"of": "relaxation and ground state", "report": ["VASP relaxed Ni₃Rh₈ again in r²SCAN, from our DFT code's structure but with its own starting spins, with VASP's own PAW files and energies of the elements. Our DFT code's values are in brackets.", "It has space group C2/m, with a = 8.350 Å (8.353 Å), b = 3.740 Å (3.743 Å), c = 9.532 Å (9.529 Å), β = 105.29° (105.45°), and no atom shifted by more than 0.012 Å within the cell.", "Formation energy: 0.042 eV per atom (0.039).", "Volume: 13.05 Å³ per atom (13.05).", "Net moment: 5.87 μB per formula unit (0.00).", "Largest site moment: 0.95 μB (0.96).", "Magnetism: undecided, since the states that were compared may fill their orbitals differently. The results here are for the one that ends lowest, which is ferromagnetic, with a net moment of 5.87 μB per formula unit (μ₀M = 0.476 T). The moments within atomic spheres, whose radii are about 0.4 of each atom's shortest bond and so grow with it, are Ni1 0.95, Ni2 0.93, Rh1 0.26, Rh2 0.41, Rh3 0.79, Rh4 0.22 μB.", "This is the lowest state found from 54 collinear starts. On the structure relaxed from parallel spins, rougher runs with fewer k-points give the states these energies in meV per magnetic atom, by the share of pairs that are opposed: none of Ni2–Rh3 at 2.56 Å, none of Ni1–Ni2 at 2.61 Å, none of Ni1–Rh3 at 2.63 Å, none of Ni2–Rh2 at 2.66 Å and all of Rh2–Rh2 at 4.67 Å, −38; parallel with another filling of the orbitals, −31; none of Ni2–Rh3 at 2.56 Å, all of Ni1–Ni2 at 2.61 Å and all of Ni1–Rh3 at 2.63 Å (0.2 μB on only half of the Rh), −2.3; parallel, 0; all of Ni2–Rh3 at 2.56 Å, none of Ni2–Rh2 at 2.66 Å and all of Rh2–Rh2 at 4.67 Å (0.7 μB on only 2/3 of the Ni and 0.2 μB on Rh), +7.7. With each relaxed and with the full k-points, the best other state (all of Ni1–Ni2 at 2.61 Å) lies 25 meV per magnetic atom higher. The list leaves out further states, from −1.9 up. The atoms that count as magnetic here are all of the Ni and 1/4 of the Rh.", "The rougher runs and the final ones disagree by far more than their k-points explain, so they probably reached different fillings of the orbitals. So the differences from parallel spins in the list aren't couplings of the spins and aren't counted as such, and the order is in doubt.", "VASP gave no result for the bands, so that hasn't been repeated."], "run_times": {"this_calculation": ["VASP, r²SCAN single point, 2 runs (11 atoms, light settings): 11 min (36 k-points, spin-polarised) and 22 min (180 k-points) on 4 vCPUs (AMD EPYC).", "VASP, r²SCAN single point, 58 runs: from 8.3 min (11 atoms, 180 k-points, spin-polarised, light settings) to 4.8 h (22 atoms, 96 k-points, spin-polarised, light settings) on 16 vCPUs, summing to 50 h.", "VASP, r²SCAN single point, 2 runs (22 atoms, 192 k-points, spin-polarised): 3.1 to 8.6 h each on 32 vCPUs (AMD EPYC).", "The learned potential PET-OMat, finite-difference Hessian to precondition DFT's relaxation, 10 runs: from 6 s to 14 s (both of those: 11 atoms) on 4 vCPUs, summing to 90 s.", "VASP, r²SCAN relaxation, 5 runs (11 atoms, 144 k-points): from 11 min (3 steps) to 65 min (spin-polarised, 2 steps) on 16 vCPUs, summing to 3.0 h.", "VASP, r²SCAN relaxation, 6 runs: from 24 min (11 atoms, 405 k-points, spin-polarised, 2 steps) to 4.5 h (22 atoms, 80 k-points, spin-polarised, 14 steps) on 32 vCPUs, summing to 9.1 h.", "VASP, r²SCAN single point with band energies, 3 runs (11 atoms, 405 k-points, bands at 236 k-points, spin-polarised): 38 to 40 min each on 32 vCPUs (AMD EPYC), summing to 1.9 h.", "Together these used 1581 vCPU-hours."]}}], "notes_on_the_results": {"notes": ["By their coarse meshes of k-points, the list's energies can be several meV off.", "Spins are parallel out to 4.59 Å, and opposed in all of the Rh2–Rh2 pairs at 4.66 Å and in none at 5.17 Å. That leaves out the Rh atoms with smaller moments.", "This is the lowest state found from 39 collinear starts. The list's distances and energies, per magnetic atom, are from rougher runs with fewer k-points, on the structure relaxed from parallel spins. With the two compared states relaxed and with the full k-points, this state lies 4.2 meV per magnetic atom below parallel spins. The list leaves out further states, from +23 up. The atoms that count as magnetic here are all of the Ni and half of the Rh.", "The ground state leaves out spin–orbit coupling, which is strong on Rh, and can change or remove the moments, and with them the order and any gap."]}}